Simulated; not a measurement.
{"material": "amorphous In₇₉Si₂₁ oxide", "family": "amorphous oxide semiconductors", "design": {"base": "In", "second": "Si", "second_percent": 21, "third": null, "third_percent": 0, "fourth": null, "fourth_percent": 0}, "nominal_atomic_percent": {"In": 30.33, "O": 61.61, "Si": 8.06}, "method": "One cell of this glass, which learned potentials quenched from the melt and DFT then relaxed. One cell's values scatter about the glass's. Springs kept the hot anions from pairing. So fast a quench leaves more disorder than a real glass has, and the composition may really crystallise or unmix. VASP then calculated the cells in r²SCAN+rVV10 at one k-point, without spin. A cell counts as relaxed if no force is over 0.15 eV/Å. A learned potential proposes how the ions follow a strain or a field, and directions in which it slides are pinned. That can leave one cell's modulus a fifth too high. The moduli are Voigt's averages, an upper bound. Neighbours are counted within 1.32 times the cation's usual distance to its three nearest anions, and their means are over the cations. The mean bond length averages each kind of bond's median. The formation energy is from the elements' crystals and molecules, whose runs had their own cutoff and k-meshes, with no correction. The electrons' responses are plain r²SCAN's. ε∞ is from our DFT code, by perturbation theory on a 3×3×3 mesh, with the cells as VASP had relaxed them. The ions' part of κ is VASP's, with Born charges from a finite field at one k-point. The spectrum is VASP's, of independent electrons on a 3×3×3 mesh, with the empty bands raised by HSE06's shift. Tauc's line is fitted where α is 30,000 to 200,000 per cm, and no gap is given where it ends well below the cells' lowest transitions. The index is at 633 nm, from our DFT code's ε∞, with that spectrum's dispersion.", "check_against_measurements": {"summary": "Against measurements on dense films and bulk glasses of oxides and oxynitrides, this method's mean error, and its root-mean-square error in a change, were: density 1% low and 5% (45 cases); Young's modulus 18% low and 21% (29 cases); index 1% high and 3% (34 cases); dielectric constant κ 3% low and 37% (76 cases); Tauc gap 13% low and 23% (31 cases, and 1 with no value). Over amorphous materials of all sorts, they were 1% high and 2% for 50 bond lengths, and 1% high and 13% for 53 coordination numbers. No formation energy or thermal conductivity was compared. Those cases had ε∞ from VASP's finite field at one k-point, so the index and κ with our DFT code's ε∞ haven't been compared with measurements.", "properties": {"density": {"bar": "met", "least_change_taken_as_resolved": "12%"}, "Young's modulus": {"bar": "missed, with an error in a change of 21% (23% among films), against a bar of 11% and 64% for predicting no change", "least_change_taken_as_resolved": "26%"}, "refractive index": {"bar": "missed, with an error in a change of 4.1% among films, against a bar of 3.5% and 19% for predicting no change", "least_change_taken_as_resolved": "7%"}, "dielectric constant κ": {"bar": "missed, with an error in a change of 37% (45% among films), against a bar of 15% and 90% for predicting no change", "least_change_taken_as_resolved": "57%"}, "mean bond length": {"bar": "missed, with an error in a change of 2.7% among films, against a bar of 2% and 22% for predicting no change", "least_change_taken_as_resolved": "4%"}, "mean coordination number": {"bar": "missed, with an error in a change of 13% (15% among films), against a bar of 10% and 69% for predicting no change", "least_change_taken_as_resolved": "17%"}}}, "atoms_in_the_cell": {"In": 30, "O": 61, "Si": 8}, "density_g_per_cm3": 5.937, "youngs_modulus_gpa": 95.111, "mean_coordination": 5.395, "mean_bond_length_angstrom": 2.077, "formation_energy_ev_per_atom": -2.049, "static_dielectric_constant": 13.065, "refractive_index": 2.014, "bulk_modulus_gpa": 102.107, "shear_modulus_gpa": 35.364, "electronic_dielectric_constant": 3.882, "hse06_gap_between_levels_at_gamma_ev": 2.698, "failures": [], "structure_from_the_learned_potential": {"cubic_cell_side_angstrom": 10.97, "positions_angstrom": {"In": [[5.315, 6.918, 4.144], [0.071, 8.532, 3.599], [10.746, 0.085, 5.498], [1.157, 6.046, 1.931], [2.897, 8.411, 5.627], [8.004, 6.607, 2.379], [9.446, 0.576, 1.138], [8.89, 6.413, 5.802], [3.006, 9.392, 2.173], [4.492, 2.623, 8.726], [4.303, 1.136, 0.689], [2.99, 1.59, 5.498], [7.373, 1.67, 6.147], [3.482, 4.727, 6.452], [1.002, 6.565, 8.17], [1.713, 0.859, 9.84], [9.651, 1.269, 8.71], [7.16, 2.968, 0.515], [9.196, 2.936, 3.727], [9.402, 8.949, 7.818], [7.932, 9.43, 4.422], [6.093, 1.324, 3.246], [3.689, 3.562, 3.059], [3.882, 8.717, 9.858], [6.3, 7.82, 7.521], [0.768, 5.073, 5.191], [8.477, 4.982, 9.056], [6.129, 9.143, 1.31], [0.744, 8.988, 10.798], [6.728, 0.192, 9.345]], "O": [[1.03, 9.294, 5.298], [9.363, 1.68, 5.389], [3.603, 10.535, 5.973], [10.565, 10.661, 7.581], [3.217, 5.521, 2.203], [0.913, 6.625, 3.88], [4.858, 7.437, 6.061], [9.888, 8.254, 9.98], [4.871, 10.711, 2.19], [8.982, 3.993, 10.864], [4.882, 4.759, 4.807], [10.807, 5.165, 9.315], [7.843, 6.335, 7.705], [1.154, 8.116, 1.666], [10.683, 1.71, 2.434], [6.496, 3.549, 6.662], [6.602, 4.688, 9.95], [10.425, 7.309, 7.011], [7.916, 1.676, 2.12], [4.286, 7.813, 0.976], [10.941, 10.964, 10.584], [0.298, 4.258, 1.447], [8.619, 4.459, 2.307], [7.089, 3.101, 4.262], [2.679, 10.066, 0.133], [0.975, 4.421, 7.226], [5.834, 1.933, 10.199], [5.315, 7.08, 9.252], [6.803, 0.155, 4.791], [4.441, 4.728, 8.398], [5.214, 0.844, 7.748], [0.498, 2.374, 8.974], [9.773, 4.629, 5.001], [7.693, 9.112, 9.211], [5.305, 2.748, 1.761], [5.774, 5.974, 2.24], [7.96, 0.544, 7.739], [6.692, 8.311, 3.132], [1.953, 7.808, 9.521], [3.625, 8.161, 3.694], [2.777, 10.779, 8.437], [7.121, 5.727, 4.868], [7.915, 8.586, 6.333], [9.122, 7.525, 3.948], [9.834, 6.375, 1.171], [5.408, 10.137, 10.6], [3.168, 2.163, 10.311], [1.196, 1.341, 4.536], [2.376, 3.912, 4.712], [4.799, 9.275, 8.012], [7.443, 7.495, 0.396], [4.51, 2.086, 4.312], [8.407, 1.277, 10.388], [3.203, 2.754, 7.132], [9.427, 3.405, 7.989], [2.488, 1.942, 2.216], [9.748, 10.198, 3.798], [8.393, 9.73, 0.841], [2.294, 6.497, 6.481], [1.325, 10.557, 2.592], [4.34, 5.37, 10.928]], "Si": [[0.011, 3.812, 8.371], [4.091, 10.649, 7.522], [8.413, 8.583, 10.625], [4.44, 6.195, 1.334], [9.762, 4.744, 1.121], [6.422, 4.264, 5.199], [1.214, 1.179, 2.873], [5.239, 5.504, 9.585]]}}, "structure_relaxed_by_dft": {"cubic_cell_side_angstrom": 10.911, "positions_angstrom": {"In": [[5.201, 6.898, 4.202], [0.055, 8.479, 3.465], [10.616, 0.06, 5.446], [1.033, 5.942, 1.809], [2.819, 8.428, 5.643], [7.873, 6.463, 2.431], [9.41, 0.399, 1.344], [8.883, 6.458, 5.741], [2.993, 9.333, 2.173], [4.506, 2.698, 8.724], [4.316, 1.081, 0.69], [2.925, 1.61, 5.504], [7.283, 1.591, 6.21], [3.291, 4.662, 6.439], [1.076, 6.526, 8.156], [1.814, 0.882, 9.788], [9.722, 1.201, 8.836], [7.175, 2.876, 0.58], [9.062, 2.876, 3.676], [9.463, 8.879, 7.833], [7.887, 9.378, 4.36], [6.005, 1.262, 3.309], [3.661, 3.531, 2.999], [3.92, 8.877, 9.706], [6.364, 7.849, 7.478], [0.684, 5.001, 5.067], [7.941, 4.554, 8.564], [6.105, 9.024, 1.345], [0.789, 8.985, 10.7], [6.804, 0.098, 9.369]], "O": [[0.931, 9.242, 5.213], [9.242, 1.614, 5.348], [3.585, 10.485, 5.981], [10.615, 10.59, 7.562], [3.095, 5.471, 2.206], [0.821, 6.538, 3.761], [4.848, 7.626, 6.077], [9.911, 8.125, 9.97], [4.837, 10.616, 2.25], [8.766, 4.077, 10.564], [4.87, 4.774, 5.016], [0.266, 5.06, 9.39], [7.799, 6.322, 7.6], [1.169, 8.03, 1.578], [10.62, 1.734, 2.44], [6.726, 3.721, 6.81], [6.293, 4.633, 9.787], [10.413, 7.218, 7.013], [7.845, 1.557, 2.24], [4.233, 7.819, 1.026], [0.014, 0.029, 10.51], [0.156, 4.168, 1.289], [8.411, 4.299, 2.104], [6.985, 3.053, 4.403], [2.715, 10.125, 0.161], [0.933, 4.368, 7.065], [5.877, 1.874, 10.096], [5.172, 7.156, 9.137], [6.702, 0.079, 4.853], [4.186, 4.799, 8.343], [5.327, 1.162, 7.38], [0.615, 2.315, 8.878], [9.62, 4.595, 4.869], [7.729, 8.968, 9.204], [5.297, 2.699, 1.762], [5.628, 5.892, 2.287], [8.027, 0.557, 7.812], [6.604, 8.213, 3.169], [2.016, 7.988, 9.31], [3.501, 8.089, 3.718], [3.188, 10.795, 8.537], [7.106, 5.738, 4.761], [8.018, 8.593, 6.29], [9.068, 7.507, 3.879], [9.686, 6.321, 1.191], [5.437, 10.104, 10.636], [3.212, 2.238, 10.317], [1.173, 1.277, 4.518], [2.332, 3.852, 4.644], [5.296, 9.583, 8.004], [7.334, 7.357, 0.416], [4.449, 2.109, 4.322], [8.429, 1.204, 10.506], [3.102, 2.699, 7.19], [9.494, 3.349, 7.988], [2.48, 1.902, 2.198], [9.648, 10.184, 3.568], [8.393, 9.529, 0.895], [2.272, 6.512, 6.416], [1.265, 10.478, 2.526], [4.146, 5.463, 10.86]], "Si": [[0.134, 3.798, 8.369], [4.353, 10.756, 7.391], [8.412, 8.376, 10.616], [4.313, 6.196, 1.369], [9.582, 4.704, 0.92], [6.436, 4.315, 5.287], [1.194, 1.163, 2.855], [5.008, 5.585, 9.502]]}}, "run_times": ["r²SCAN response to a field in our DFT code, 4 runs (99 atoms): 28 to 33 s each on one H100."]}